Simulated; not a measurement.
{"formula": "Ba3(VO)2(PO4)4", "space_group": "P-1", "property": "point defect", "of": {"defect": "Mn on V's site"}, "method": {"name": "HSE06 supercell at one k-point, with the atoms held where r²SCAN left them after a search in PBEsol, and corrected for its size", "program": "VASP 6.6.1, with our DFT code for the band gap and the permittivities, and pydefect 0.10.1 for the correction", "known_error": "Twelve levels of V to Ni in five semiconductors, none an oxide or halide, lay 0.2 eV too near the valence band on average and up to 0.75."}, "notes": ["Charges from +2 to −2 were calculated, in a supercell of 81 atoms whose images lie 10.8 Å apart. There, at one mean-value k-point, away from Γ, VASP relaxed 27 defect structures with PBEsol, and then, with r²SCAN, the best at each charge that the defect held. A relaxation stops, often at its first step in the second functional, once it is predicted to gain under 4 meV more in the first or 8 meV in the second, and that gain is counted. One that runs out of steps may have up to 50 meV left. The size correction (after Kumagai and Oba) uses a static permittivity of 8.5 to 15.4 by axis.", "VASP then ran HSE06 on five of the defect's structures and on the perfect cell, with the atoms held. Those are the states that were stable in r²SCAN or might become so, with any other spin that lay lowest in PBEsol but that neither of the two could hold, and the hybrid hasn't tested any other charge. The valence-band top is the perfect cell's highest level, moved by r²SCAN's step from its k-point to the true top, and the gap of 3.2 eV is HSE06's by our DFT code.", "Only the nearest neighbours are listed, so longer bonds may be left out.", "The remaining notes are on the crystal's structure and ground state.", "The gap in r²SCAN is typically 20 to 30% too narrow, by our tests."], "caution": "Some of these results are doubtful; see the notes after them.", "values": {"host_band_gap_eV": 3.22, "stable_charges": [0, -1, -2], "further_charges_may_be_stable": true, "transition_levels": [{"charges": "0/-1", "above_valence_band_eV": 1.85, "below_conduction_band_eV": 1.37}, {"charges": "-1/-2", "above_valence_band_eV": 2.8, "below_conduction_band_eV": 0.41}]}, "structure": {"cell": {"a": 4.747, "b": 8.826, "c": 9.494, "alpha": 89.07, "beta": 77.82, "gamma": 79.05}, "sites": [["Ba", "1a", 0, 0, 0], ["Ba", "2i", 0.421, 0.7863, 0.412], ["V", "2i", 0.2522, 0.5998, 0.7682], ["P", "2i", 0.1906, 0.6288, 0.1348], ["P", "2i", 0.2879, 0.1492, 0.2873], ["O", "2i", -0.0031, 0.7548, 0.2378], ["O", "2i", 0.0055, 0.2041, 0.2263], ["O", "2i", 0.0543, 0.4826, 0.1317], ["O", "2i", 0.2042, 0.1006, 0.4431], ["O", "2i", 0.2399, 0.5433, 0.6098], ["O", "2i", 0.2689, 0.6865, 0.9831], ["O", "2i", 0.4417, 0.2886, 0.2932], ["O", "2i", 0.4748, 0.575, 0.1959], ["O", "2i", 0.4717, 0.0162, 0.1895]], "relaxed_in": "r²SCAN", "starting_structure": "a guess, made by putting other elements into another crystal's structure, and relaxing or resizing it with learned potentials"}, "ground_state": {"method": "r²SCAN", "program": "our DFT code", "energy_above_hull_meV_per_atom": 0, "magnetic_order": "none"}, "notes_on_the_results": {"notes": ["As the Fermi level rises through the gap, the defect's charge goes from 0 to −1, then −2. (0/−1) lies 1.85 eV above the valence-band top and 1.37 eV below the conduction-band bottom. (−1/−2) lies 2.80 eV above the valence-band top and 0.41 eV below the conduction-band bottom. No positive state was found to be stable in the gap.", "Counting from the valence-band top, the study from r²SCAN's energies, in the same gap, has (+2/0) unsettled at 0.13 eV; (0/−1) at 1.89 eV.", "At a charge of 0, with two unpaired electrons and 77% of the atoms' spin on one Mn, it has 6 O at 1.78 to 1.96 Å, where V had 5 O at 1.61 to 1.91 Å. At a charge of −1, with three unpaired electrons and 93% of the atoms' spin on one Mn, it has 5 O at 1.71 to 1.92 Å, where V had 5 O at 1.61 to 1.91 Å. At a charge of −2, with four unpaired electrons and 65% of the atoms' spin on one Mn, it has 5 O at 1.70 to 1.92 Å, where V had 5 O at 1.61 to 1.91 Å.", "At a charge of +2 the run of a structure that isn't among the stable ones in r²SCAN didn't finish soundly, and is left out.", "At a charge of −2, HSE06 leaves a force of 2.6 eV/Å, net of any in the perfect cell, on an atom, so that state might gain up to some tenths of an eV by relaxing.", "Where Mn has a partly filled d or f shell, its levels are less sure, since its structures and spins come from semilocal functionals, and a hybrid too can misplace such a shell. At a charge of +2 a state with two unpaired electrons lay lowest in PBEsol, but had some of its charge in a band. So the one that was kept, with no unpaired electrons, may be an excited state, and that charge more stable than it seems. Not every starting structure settled in the search for a distortion that traps an electron at a charge of +2, so a lower state at a charge of +1 may have been missed.", "In the study in r²SCAN, the last electron at a charge of −2 is bound hardly more deeply, if at all, than one that traps itself in the perfect crystal, which gains 0.70 eV with its self-interaction avoided. So it may belong or pass to the host, and that charge may not be stable. In such a compound of V, HSE06's gap may be too wide as well as too narrow, and the levels' depths err with it."]}, "run_times": {"this_property": ["Our DFT code, r²SCAN single point (27 atoms, 36 k-points): 8 s on 16 vCPUs (Intel Xeon).", "Our DFT code, HSE06 single point with band energies (27 atoms, 36 k-points, bands at 3 k-points): 7.8 min on 32 vCPUs (Intel Xeon).", "Our DFT code, r²SCAN single point with band energies (27 atoms, 63 k-points, bands at 4 k-points): 11 s on 16 vCPUs (Intel Xeon).", "Our DFT code, r²SCAN DFPT Γ-point phonons, permittivity and Born charges with their ground state (27 atoms, 48 k-points, further k-points of its own for the field's response): 2.3 min on 16 vCPUs (Intel Xeon).", "pydefect, finite-size charge corrections, 29 runs: 2 to 3 s each on 4 vCPUs, summing to 69 s.", "Its runs, timed or not, include those on the perfect crystal, and the semilocal search for the defect's structures."]}}